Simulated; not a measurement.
{"film": "Ir", "face": "Ir(100)", "precursor": "Ir(EtCp)(chd)", "co_reactants": ["O2"], "abbreviations": {"EtCpH": "1-ethylcyclopentadiene, C7H10", "EtCp": "ethylcyclopentadienyl, C7H9", "chd": "1,3-cyclohexadiene, C6H8", "C6H6": "benzene, C6H6"}, "about": "A calculated cycle of thermal atomic layer deposition (ALD), in growth on one face of the film itself, so it says nothing of nucleation on another material. Its values are calculated, and use a measurement only where they say so. The precursor and the process may never have been tried, and volatility wasn't calculated. * marks an adsorbed species, (g) a gas and (s) a solid. Formulas show which atoms are joined, and no multiple bonds.", "caveat": "In rev-vdW-DF2's tests of this slab with Cl, CO and an adatom, a finer k-mesh than the energies' moved an energy of adsorption by up to 0.009 eV (0.5%), a wider cell (where the site was the same) by 0.02 eV (0.9%), and more held layers by 0.06 eV (3.3%), where the percentages are of those energies' mean size. This face is as it was cut. A real clean Ir(100) takes on a denser, nearly hexagonal top layer, which many adsorbates undo, and which wasn't calculated.", "series": ["Thermal ALD on Ir(100) with O2, in which the metal's precursor changes", "Thermal ALD on Ir(100) from Ir(EtCp)(chd), in which the co-reactant changes", "Thermal ALD from Ir(EtCp)(chd) and O2, in which the film or its face changes"], "conditions": "Ir(EtCp)(chd) at 10 Pa for 2 s, then O2 at 100 Pa for 10 s, each followed by 5 s in vacuum.", "method": {"slab": "The slab was cut from the crystal at rev-vdW-DF2's lattice (a = 3.859 Å), and is 7.7 Å thick, with its lowest 60% of atoms held. In rev-vdW-DF2 its surface energy is 22% above that of the lowest face that was tried, (111).", "dft": "Plane-wave PAW DFT in our DFT code. Each adsorbed fragment and each step was calculated alone on a slab about 11 to 14 Å wide. Learned potentials proposed poses and paths, and rev-vdW-DF2 gave the structures and the adsorbates' harmonic vibrations. r²SCAN+rVV10, optB88-vdW and RPBE are single points on those. optB88-vdW is close kin to rev-vdW-DF2, so their agreement shows little. RPBE has no dispersion, and can leave a molecule unbound on those structures, which acts as a false barrier to its landing, so its kinetics means little for bulky precursors.", "network": "The steps were listed by rule: the loss of each ligand, the scissions of small fragments, chosen transfers of H and of ligands, and the ways to volatile products. A step outside that list may be faster. A metal complex or silane that any of our cycles doses is taken only in the pose in which it lands, even where a step makes it on the face. Some have a form that is lower by 0.2 to about 2 eV, so such a step can be far too slow. A larger ligand breaks down only by the one or two routes that a rough search with the learned potential PET-MAD found easiest, and takes H in one order. That choice matters: for one Ru precursor, adding other cycles' carbon fragments cut the growth 7 to 600 times, and the precursor's own deposition thousands of times.", "rates": "Harmonic transition-state theory, on the adsorbates' own modes less a saddle's lowest, with those under 50 cm⁻¹ raised to that, and ideal gases with their full entropy. There's no tunnelling, and equivalent paths count once. Diffusion and a molecule's landing in its adsorbed state are assumed to have no barrier. An atom joins or leaves a solid, with no barrier, as a bare adatom. On a flat face a lone one usually lies well above the solid, so the last ligand may leave more easily at a real step or island. A metal atom can also do so with one of the face's O, as at a kink, and in a further run with one halogen. Either can give etching, which may or may not be real. Where DFT's layers of a compound film's own elements, or of Al or Zn, gather into islands, atoms also pass straight between those and the solids, which can speed etching as well as growth, though a step's values are a lone adatom's. Other atoms first have to leave theirs.", "simulation": "Our own mean-field rate equations, with 15 sites a nm² and nothing fitted to measurements, ran from the clean face for up to 100 cycles. Residues can go on building up for thousands, so even a growth that isn't marked as still changing may later fall, or stop. By-products never return, one with a metal, Si or B but no C or H leaves no faster than its vapour pressure in that functional allows (where it isn't also a reactant, and the calculated solids and 100 Pa of O2 can make it up; RPBE's is often many powers of ten above the others', and can give false etching), and the face keeps its structure. In a cycle, residues stay on top and block the face, and a solid that their chemical potentials favour is only noted. The precursor was also run by itself, on the steps that all its cycles on this face share, and once more with its metal's carbides, nitrides, oxides and phosphides free to grow and one atomic layer of the film within reach. Any carbon of its own can also become graphite, with no barrier, in a third such run, and in no other. In those three its own O, and its N except on a nitride, are crowded as its other fragments are. No other solid has a surface of its own, so the model can miss the growth of an oxide that ends a real window. The cycles ended sooner only where they repeated exactly, or were very slow to integrate. Any others are marked as still changing if their deposit varied by over 5% plus 0.005 atoms a nm² in the last 30, unless they swing. A swing's mean can depend on the time steps. Bare foreign adatoms that are under 1e-20 a site name no solid, unless the face also holds islands of them, or bare carbon chains.", "crowding": "A fragment's binding weakens as in DFT's layers of it, or of one with the same two or more atoms other than H, and steeply beyond the densest, which a small cell can make too sharp for a large ligand. Any other, and NH3, is raised by the layer's spreading pressure times its van der Waals footprint, and if it's volatile by at most its binding. Any attraction in DFT's layers is left out, unless single atoms gather into islands. A gas with a calculated vapour pressure counts as volatile above 1e-4 Pa, a sharp switch that can itself start or stop the growth. Only this cycle's own layers lend their curves, so another cycle on this face may crowd the same fragment differently. A molecule that may lie on top of the layer takes almost no room, so one that evaporates slowly can pile up past a layer. A metal complex's saddle is raised as its reactants are, and any other by the mean of its two sides. There are no hydrogen bonds between unlike species, so NH3 and H2O are hindered too much. In 5678 of our rev-vdW-DF2 calculations of a fragment or a saddle in a layer of another, made after this rule was chosen, the mean rise was 0.52 eV, and 0.80 eV by this rule, whose mean error was 0.50 eV (77% of the rises' mean size). 40% of those layers were of O, CO, Cl or F, and 75% on pure metals. A full layer can jam, since a step's products need their whole size in it, which can give a false lack of growth. Growth can be very sensitive to those sizes: making one residue 7% smaller cut one cycle's a hundredfold, and giving fragments that differ only in H their own sizes, in place of one, moved some onsets by over 200 K, in several functionals alike. The model also assumes that H crowds only H, that bare metal atoms crowd only each other, that a co-reactant's own O, N, halogen, Si, B, Al or Zn species crowd only each other (but for O beside a halide or oxide precursor), and that all the rest crowd each other. In DFT's layers those groups do crowd each other. The assumption stands in for a real layer's defects and for reactions on top of it, so the groups' amounts can add up to more than a real face holds. One further run has a single group. Where a layer was calculated in two cells, and its lone fragment binds more strongly in the wider one than in the narrower, that gain is left out, as is any smaller repulsion."}, "checks_against_measurements": ["This model missed our pass mark against published processes (70% of each outcome right, and temperatures within 50 K, better than guessing their median and 75% in order). So did an earlier version, whose cases guided its changes. It ran at its own doses, on flat faces, and is fitted to no case, but wasn't built blind to any. Growth counted, self-limited or not, at any temperature that the paper tried, unless one foreign solid stayed favoured. The figures are rev-vdW-DF2's. Its new cases are too few for a pass. Of 6 processes that grew the metal, it grew it in 3, but all of those are just old cases with one more dose. In 6 that grew an oxide or a nitride, it grew no metal, but nothing else either. For 7 precursors, its temperatures of decomposition were a mean 219 K from the published ones (42% of the absolute temperature; +162 K with its sign), or 120 K (23%; +40 K) if their carbon can become graphite, against 85 K for guessing their median. Many of the published ones are only upper bounds, and one is disputed. On the old cases, which are no test of the changes, it grew the metal in 19 of the 24 that did (RPBE in 4, and rev-vdW-DF2 in 2 if every adsorbate crowds every other), and wrongly in 3 of the 11 that didn't. It was off by 78 K (16%; +58 K) in 18 lowest reported temperatures of growth, against 47 K for guessing, and by 267 K (50%; +255 K) in 8 of decomposition, or 126 K (24%; +37 K) with graphite, against 86 K. Temperatures outside 50 to 650 °C count as those ends, and without graphite 9 of the 15 precursors didn't decompose below 650 °C. Most of the processes that grew the metal burn the ligands of Ru, Rh or Ir, and none confirms the model's growth from a chloride, or of a silicide or an aluminide.", "The model also missed our pass mark on published processes for Co, Cu, Ni, Pt, W and four nitrides, with no silicide or aluminide among them. They were listed beforehand, but the model was then changed after runs on closely related cycles, and a few weren't calculated. In rev-vdW-DF2 it grew the metal in 13 of 15 that did (7 if every adsorbate crowds every other, and 4 in RPBE), though two of those were only a Cu precursor's own decomposition. The count stayed at 13 until more of nitrogen's steps were added, which made it 14, but that came after these results had been seen, so the gain is no test. It grew the metal in just 2 of 12 more that had been set aside as poorer tests. It grew a conducting nitride in 2 of 10 that did, and only from 450 °C. Of 28 that gave an oxide, another nitride or nothing, it wrongly grew the conductor in 11 (4 with that crowding), and nothing in 14. With O₂ or O₃ as the only co-reactant, all 12 processes of Co, Cu, Ni and W really gave oxides, but it gave the metal in 7. It was off by a mean 122 K (23% of the absolute temperature; +89 K with its sign) in 11 lowest reported temperatures of growth, most of all on the nitrides, against 79 K for guessing their median. In 11 temperatures of decomposition, many only bounds and none on Cu or Ni, it was off by 264 K (51%; +264 K), or 135 K (26%; +84 K) with graphite, against 66 K. Those figures count as 650 °C the 2 that didn't grow below that, and the 7 that didn't decompose (1 with graphite).", "Against the tabulated enthalpies of 26 whole reactions of 12 precursors (halides, carbonyls and RuO₄), for each molecule of precursor, the mean absolute error was 1.57 eV (47% of the mean size) in rev-vdW-DF2, 1.59 (47%) in r²SCAN+rVV10, 1.94 (57%) in optB88-vdW and 1.76 (52%) in RPBE. Every one was too far uphill in every method, so the methods' spread doesn't show this error. VASP repeated three of them in all but RPBE, and was a further 0.05 to 0.36 eV uphill (2% to 13% of the error). In rev-vdW-DF2, 93 differences between them of over 0.3 eV (5.1 on average) were 15% off, and 95% had the right sign. So rev-vdW-DF2 missed our pass mark (0.5 eV and 15%). For 3 that burn two precursors' ligands, the mean absolute error was 5.53 eV (8.9% of the mean size) in rev-vdW-DF2, 4.46 (7.1%) in r²SCAN+rVV10, 5.67 (9.1%) in optB88-vdW and 4.88 (7.8%) in RPBE. So rev-vdW-DF2 missed our pass mark (the same).", "Against 15 barriers of small molecules on Ru, Rh, Ir and NiAl, derived from measurements (three are those of functionals that match molecular beams, one of them RPBE), the mean absolute error was 0.41 eV (46% of the mean size) in rev-vdW-DF2, 0.50 (55%) in r²SCAN+rVV10, 0.35 (39%) in optB88-vdW and 0.16 (18%) in RPBE. On average rev-vdW-DF2 put the 7 from the gas 0.56 eV (77%) too low, the 5 splittings on the surface 0.29 eV (31%) too low and the 3 recombinations 0.28 eV (22%) too high. In rev-vdW-DF2, 29 differences between them of over 0.2 eV (0.87 on average) were 58% off, and 86% had the right sign. So rev-vdW-DF2 missed our pass mark (0.2 eV and 25%, with differences under 50% off and 85% right in sign). RPBE met it. Trends between faces are barely tested. No measured case had a halogen, a precursor or a large ligand, or was on Mo or a silicide.", "Against 9 binding energies of H, O and small molecules on Ru, Rh and Ir, derived from measurements, the mean absolute error was 0.33 eV (29% of the mean size) in rev-vdW-DF2, 0.49 (43%) in r²SCAN+rVV10, 0.33 (29%) in optB88-vdW and 0.29 (25%) in RPBE. In rev-vdW-DF2, all of them were too strong. RPBE's error is mostly that of NH₃ and two alkanes, which it binds too weakly or not at all. In rev-vdW-DF2, 7 differences between them of over 0.2 eV (0.61 on average) were 25% off, and 100% had the right sign. So rev-vdW-DF2 missed our pass mark (0.2 eV and 25%, with differences under 50% off and 85% right in sign). Trends between faces are barely tested. No measured case had a halogen, a precursor or a large ligand, or was on Mo or a compound."], "this_network": {"fragments": 143, "steps": {"with a saddle": 229, "with no saddle on their lowest proposed path": 1, "with an estimated top": 7, "dropped, since a fragment of theirs falls apart by itself": 1, "left out for want of a value": 1}, "layers": 12, "left_out": ["C2H5* → CH3* + CH2*"]}, "how_steps_are_given": "Each functional's list is the reaction energy and the barrier (electronic, in eV), and log10 of the rate constant per second at 200, 300 and 400 °C. All are for the bare face, and count from reactants that lie apart, so crowding changes them. A rate is the constant times each reactant's coverage, and a landing's is for one site at its dose's pressure. The bonds and the prefactor are rev-vdW-DF2's, and the prefactor goes with the electronic barrier at 300 °C. The lists of fastest steps rank only scissions, chosen transfers and desorption, and not additions or most other reverse steps, which may be faster.", "cycle": {"simulation": "rev-vdW-DF2's at 225 °C", "outcome": "self-limited growth", "its last cycle's balance for each Ir atom, to two figures, without traces but with side reactions, which an endless supply of gas can make huge": "Ir(EtCp)(chd)(g) + 11 O2(g) → Ir(s) + 0.71 C6H6(g) + 8.7 CO2(g) + 0.078 CO(g) + 1.4 H2(g) + 5 H2O(g)", "doubt": "For its gases to leave at 225 °C, the model's crowding has to weaken their binding: C6H6's by at least 1.3 eV. On a real face they may stay, or react in another way.", "route": "One closed route along that cycle's net flows, for one unit of Ir. Others run beside it, so its net reaction needn't be the balance.", "net": {"reaction": "Ir(EtCp)(chd)(g) + 69/4 O2(g) → Ir(s) + 13 CO2(g) + 17/2 H2O(g)", "electronic energy, and free energy at 200, 300 and 400 °C with each gas at 1 bar, in eV": {"rev-vdW-DF2": [-72.08, -73.65, -74.07, -74.49], "r²SCAN+rVV10": [-71.38, -72.95, -73.36, -73.79], "optB88-vdW": [-72.14, -73.71, -74.13, -74.55], "RPBE": [-71.07, -72.64, -73.06, -73.48]}, "agreement": "The functionals agree on the sign at 300 °C, where they differ by up to 1.07 eV, or 1% of its mean size.", "by_other_methods": {"about": "Enthalpy at 298 K, partly from measurement. The gases and the solid's free atoms are in each method, in Gaussians, with rev-vdW-DF2's vibrations. The atoms condense by their elements' measured enthalpies of sublimation (CRC Handbook, 2000), and a compound forms from its elements in rev-vdW-DF2. It has no spin–orbit coupling, whose lowering of a heavy atom would put deposition further downhill. No rate or simulation uses it. Against the tabulated enthalpies of 12 reductions of gaseous halides and oxides by H₂, the mean absolute error was 0.46 eV (20% of the mean size) in ωB97M-V, 0.55 (23%) in ωB97M(2) and 0.35 (15%) in CCSD(T). So ωB97M-V missed our pass mark (0.5 eV and 15%). On the 26 reactions by which the slabs' methods were checked, the mean absolute error was 0.72 eV (21% of the mean size) in ωB97M-V, 0.85 (25%) in ωB97M(2) and 0.32 (9.4%) in CCSD(T). On the 3 that burn ligands, the mean absolute error was 1.68 eV (2.7% of the mean size) in ωB97M-V, 1.68 (2.7%) in ωB97M(2) and 0.32 (2.1%) in CCSD(T) (on the 1 that gave a value). No scored case had Rh or Ir.", "enthalpy_at_25_°C_eV": {"CCSD(T)": -75.81, "ωB97M-V": -74.62, "ωB97M(2)": -74.19}}}, "doses": [{"dose": "Ir(EtCp)(chd)", "sum": "Ir(EtCp)(chd)(g) + 11/2 O* → Ir(s) + cyclo[C(CH2)CHCHCHCH]* + cyclo[CCCHCHCHCH]* + CO2(g) + 7/2 H2O(g)", "steps": [{"step": "Ir(EtCp)(chd)(g) → Ir(EtCp)(chd)*", "rev-vdW-DF2": [-1.62, 0.0, 3.6, 3.6, 3.5], "r²SCAN+rVV10": [-1.98, 0.0, 3.6, 3.6, 3.5], "optB88-vdW": [-1.7, 0.0, 3.6, 3.6, 3.5], "RPBE": [0.07, 0.07, -2.3, -2.0, -1.8]}, {"step": "Ir(EtCp)(chd)* → Ir(chd)* + (EtCp)*", "note": "Its top isn't a converged saddle, but is held where a learned potential's was.", "rev-vdW-DF2": [-4.15, 11.4, 11.6, 11.7], "r²SCAN+rVV10": [-4.49, 0.1, 12.1, 12.1, 12.2], "optB88-vdW": [-4.03, 0.26, 10.4, 10.7, 11.0], "RPBE": [-3.46, 0.49, 8.0, 8.7, 9.3], "log10_prefactor": 13.0}, {"step": "Ir(chd)* → Ir(cyclo[CH2CHCHCHCHCH])* + H*", "rev-vdW-DF2": [-0.42, 0.44, 8.8, 9.3, 9.6], "r²SCAN+rVV10": [-0.53, 0.36, 9.7, 10.0, 10.2], "optB88-vdW": [-0.35, 0.57, 7.5, 8.2, 8.7], "RPBE": [-0.26, 1.09, 1.8, 3.5, 4.7], "bonds_at_the_saddle": "C–H 1.59 Å", "log10_prefactor": 13.1}, {"step": "(EtCp)* → cyclo[C(CH2CH2)CHCHCHCH]* + H*", "rev-vdW-DF2": [-0.48, 0.44, 8.6, 9.1, 9.6], "r²SCAN+rVV10": [-0.63, 0.37, 9.4, 9.8, 10.1], "optB88-vdW": [-0.4, 0.55, 7.5, 8.2, 8.8], "RPBE": [-0.1, 0.78, 5.0, 6.2, 7.0], "bonds_at_the_saddle": "C–H 1.44 Å", "log10_prefactor": 13.0}, {"step": "cyclo[C(CH2CH2)CHCHCHCH]* → cyclo[C(CH2CH)CHCHCHCH]* + H*", "rev-vdW-DF2": [-0.5, 0.14, 12.5, 12.6, 12.6], "r²SCAN+rVV10": [-0.61, 0.08, 13.0, 13.1, 13.0], "optB88-vdW": [-0.41, 0.22, 11.6, 11.8, 12.0], "RPBE": [-0.41, 0.21, 11.7, 11.9, 12.1], "bonds_at_the_saddle": "C–H 1.50 Å", "log10_prefactor": 13.8}, {"step": "Ir(cyclo[CH2CHCHCHCHCH])* → Ir* + cyclo[CH2CHCHCHCHCH]*", "rev-vdW-DF2": [-0.63, 5.5, 6.6, 7.4], "r²SCAN+rVV10": [-0.69, 0.57, 6.7, 7.5, 8.2], "optB88-vdW": [-0.6, 0.75, 4.7, 5.9, 6.8], "RPBE": [0.01, 1.45, -2.8, -0.2, 1.5], "bonds_at_the_saddle": "Ir–C 3.10 Å", "log10_prefactor": 12.5}, {"step": "cyclo[CH2CHCHCHCHCH]* → C6H6* + H*", "rev-vdW-DF2": [0.59, 7.9, 8.9, 9.6], "r²SCAN+rVV10": [-0.79, 0.56, 8.3, 9.2, 9.8], "optB88-vdW": [-0.61, 7.1, 8.2, 9.0], "RPBE": [-0.57, 0.66, 7.2, 8.3, 9.0], "bonds_at_the_saddle": "C–H 1.33 Å", "log10_prefactor": 14.1}, {"step": "C6H6* → cyclo[CCHCHCHCHCH]* + H*", "rev-vdW-DF2": [0.66, 1.35, -0.1, 2.1, 3.7], "r²SCAN+rVV10": [0.6, 1.35, -0.2, 2.1, 3.7], "optB88-vdW": [0.72, 1.43, -1.0, 1.4, 3.1], "RPBE": [0.72, 1.41, -0.8, 1.6, 3.3], "bonds_at_the_saddle": "C–H 1.55 Å", "log10_prefactor": 14.0}, {"step": "cyclo[CCHCHCHCHCH]* → cyclo[CCCHCHCHCH]* + H*", "rev-vdW-DF2": [-0.3, 0.37, 10.4, 10.9, 11.3], "r²SCAN+rVV10": [-0.36, 0.36, 10.4, 11.0, 11.3], "optB88-vdW": [-0.32, 0.37, 10.4, 10.9, 11.3], "RPBE": [-0.43, 0.25, 11.6, 12.0, 12.2], "bonds_at_the_saddle": "C–H 1.44 Å", "log10_prefactor": 14.2}, {"step": "Ir* → Ir(s)", "reaction_energy_eV": {"rev-vdW-DF2": -0.85, "r²SCAN+rVV10": -0.91, "optB88-vdW": -0.74, "RPBE": -0.7}}, {"step": "cyclo[C(CH2CH)CHCHCHCH]* + O* → cyclo[C(CH2C)CHCHCHCH]* + OH*", "rev-vdW-DF2": [0.46, 9.2, 9.9, 10.3], "r²SCAN+rVV10": [-0.26, 0.49, 8.9, 9.6, 10.1], "optB88-vdW": [-0.14, 0.51, 8.6, 9.4, 9.9], "RPBE": [0.55, 8.2, 9.0, 9.6], "bonds_at_the_saddle": "C–H 1.37 Å, H–O 1.27 Å", "log10_prefactor": 13.9}, {"step": "cyclo[C(CH2C)CHCHCHCH]* + O* → cyclo[C(CH2CO)CHCHCHCH]*", "rev-vdW-DF2": [-0.01, 0.85, 4.0, 5.6, 6.7], "r²SCAN+rVV10": [0.06, 0.94, 3.1, 4.8, 6.0], "optB88-vdW": [-0.01, 0.86, 3.9, 5.5, 6.6], "RPBE": [-0.07, 0.91, 3.4, 5.1, 6.3], "bonds_at_the_saddle": "O–C 2.07 Å", "log10_prefactor": 13.1}, {"step": "cyclo[C(CH2CO)CHCHCHCH]* → cyclo[C(CH2)CHCHCHCH]* + CO*", "rev-vdW-DF2": [-0.99, 0.81, 6.0, 7.5, 8.5], "r²SCAN+rVV10": [-1.09, 0.85, 5.6, 7.1, 8.2], "optB88-vdW": [-1.05, 0.76, 6.5, 7.9, 8.9], "RPBE": [-1.27, 0.62, 8.0, 9.1, 9.9], "bonds_at_the_saddle": "C–C 2.07 Å", "log10_prefactor": 14.6}, {"step": "CO* + O* → CO2*", "rev-vdW-DF2": [0.86, 0.95, 2.3, 4.0, 5.2], "r²SCAN+rVV10": [0.84, 1.04, 1.4, 3.3, 4.6], "optB88-vdW": [0.95, 1.0, 1.4, 3.2, 4.5], "RPBE": [1.14, 1.14, -0.6, 1.6, 3.1], "bonds_at_the_saddle": "C–O 1.71 Å", "log10_prefactor": 12.4}, {"step": "CO2* → CO2(g)", "rev-vdW-DF2": [0.3, 0.3, 13.0, 13.1, 13.1], "r²SCAN+rVV10": [0.59, 0.59, 10.5, 11.6, 12.3], "optB88-vdW": [0.24, 0.24, 13.0, 13.1, 13.1], "RPBE": [-0.64, 0.0, 13.0, 13.1, 13.1], "log10_prefactor": 15.7}, {"step": "2 OH* → H2O* + O*", "times": "7/2", "rev-vdW-DF2": [0.47, 0.47, 9.8, 10.8, 11.4], "r²SCAN+rVV10": [0.59, 0.59, 8.5, 9.7, 10.6], "optB88-vdW": [0.47, 0.47, 9.8, 10.8, 11.3], "RPBE": [0.35, 0.35, 10.9, 11.2, 11.5], "bonds_at_the_saddle": "O–H 1.22 Å, H–O 1.22 Å", "log10_prefactor": 14.9}, {"step": "H2O* → H2O(g)", "times": "7/2", "rev-vdW-DF2": [0.56, 0.56, 9.5, 10.3, 10.9], "r²SCAN+rVV10": [0.72, 0.72, 7.8, 9.0, 9.7], "optB88-vdW": [0.56, 0.56, 9.5, 10.3, 10.9], "RPBE": [0.14, 0.14, 13.0, 13.1, 13.1], "log10_prefactor": 15.3}, {"step": "H* + O* → OH*", "times": "6", "rev-vdW-DF2": [-0.02, 0.82, 5.0, 6.5, 7.5], "r²SCAN+rVV10": [-0.02, 0.93, 3.8, 5.5, 6.7], "optB88-vdW": [-0.04, 0.86, 4.6, 6.1, 7.2], "RPBE": [-0.07, 0.84, 4.8, 6.2, 7.3], "bonds_at_the_saddle": "O–H 1.40 Å", "log10_prefactor": 13.6}]}, {"dose": "O2", "sum": "cyclo[C(CH2)CHCHCHCH]* + cyclo[CCCHCHCHCH]* + 69/4 O2(g) → 12 CO2(g) + 5 H2O(g) + 11/2 O*", "steps": [{"step": "O2(g) → O2*", "times": "69/4", "rev-vdW-DF2": [-2.0, 0.0, 5.2, 5.1, 5.1], "r²SCAN+rVV10": [-1.94, 0.0, 5.2, 5.1, 5.1], "optB88-vdW": [-2.02, 0.0, 5.2, 5.1, 5.1], "RPBE": [-1.32, 0.0, 5.2, 5.1, 5.1]}, {"step": "O2* → 2 O*, with no saddle by assumption", "times": "69/4", "note": "Many starts of O2* fell apart as they relaxed on the learned potential PET-MAD, so the simulation lets it split and rejoin with no saddle, beside any path that has one. DFT didn't test that.", "reaction_energy_eV": {"rev-vdW-DF2": -2.23, "r²SCAN+rVV10": -2.42, "optB88-vdW": -2.26, "RPBE": -2.06}}, {"step": "cyclo[C(CH2)CHCHCHCH]* + O* → cyclo[C(CH2O)CHCHCHCH]*", "rev-vdW-DF2": [0.23, 1.1, 1.2, 3.3, 4.7], "r²SCAN+rVV10": [0.23, 1.27, -0.5, 1.8, 3.5], "optB88-vdW": [0.26, 1.04, 1.9, 3.8, 5.1], "RPBE": [0.31, 1.09, 1.4, 3.4, 4.8], "bonds_at_the_saddle": "O–C 2.19 Å", "log10_prefactor": 13.0}, {"step": "cyclo[C(CH2O)CHCHCHCH]* → cyclo[C(CHO)CHCHCHCH]* + H*", "rev-vdW-DF2": [-0.05, 0.7, 7.6, 8.6, 9.3], "r²SCAN+rVV10": [-0.11, 0.76, 7.0, 8.1, 8.9], "optB88-vdW": [0.01, 0.74, 7.1, 8.2, 9.0], "RPBE": [-0.07, 0.68, 7.8, 8.8, 9.5], "bonds_at_the_saddle": "C–H 1.57 Å", "log10_prefactor": 14.7}, {"step": "cyclo[C(CHO)CHCHCHCH]* → cyclo[C(CO)CHCHCHCH]* + H*", "rev-vdW-DF2": [-0.18, 0.66, 7.3, 8.3, 9.0], "r²SCAN+rVV10": [-0.2, 0.65, 7.4, 8.4, 9.0], "optB88-vdW": [-0.16, 0.76, 6.2, 7.4, 8.2], "RPBE": [-0.36, 0.72, 6.6, 7.7, 8.5], "bonds_at_the_saddle": "C–H 1.45 Å", "log10_prefactor": 14.1}, {"step": "cyclo[C(CO)CHCHCHCH]* → cyclo[CCHCHCHCH]* + CO*", "rev-vdW-DF2": [-0.5, 0.68, 6.6, 7.8, 8.7], "r²SCAN+rVV10": [-0.61, 0.66, 6.8, 8.0, 8.9], "optB88-vdW": [-0.53, 6.7, 7.9, 8.8], "RPBE": [-0.59, 0.65, 6.9, 8.1, 8.9], "bonds_at_the_saddle": "C–C 1.97 Å", "log10_prefactor": 13.8}, {"step": "cyclo[CCHCHCHCH]* → cyclo[CCCHCHCH]* + H*", "rev-vdW-DF2": [-0.08, 0.54, 8.5, 9.3, 9.9], "r²SCAN+rVV10": [-0.18, 0.5, 8.9, 9.7, 10.2], "optB88-vdW": [-0.03, 0.6, 7.8, 8.8, 9.4], "RPBE": [-0.08, 0.54, 8.4, 9.3, 9.9], "bonds_at_the_saddle": "C–H 1.51 Å", "log10_prefactor": 14.1}, {"step": "cyclo[CCCHCHCH]* → CCHCHCHC*", "rev-vdW-DF2": [-0.36, 0.94, 4.6, 6.3, 7.5], "r²SCAN+rVV10": [-0.5, 1.04, 3.5, 5.4, 6.8], "optB88-vdW": [-0.32, 0.83, 5.8, 7.3, 8.3], "RPBE": [-0.27, 0.72, 6.9, 8.2, 9.1], "bonds_at_the_saddle": "C–C 2.06 Å", "log10_prefactor": 14.5}, {"step": "cyclo[CCCHCHCHCH]* + O* → cyclo[C(O)CCHCHCHCH]*", "rev-vdW-DF2": [0.44, 1.77, -5.2, -1.9, 0.4], "r²SCAN+rVV10": [0.41, 1.92, -6.8, -3.3, -0.7], "optB88-vdW": [0.54, 1.7, -4.5, -1.3, 0.9], "RPBE": [0.58, 1.56, -2.9, 0.0, 2.0], "bonds_at_the_saddle": "O–C 1.85 Å", "log10_prefactor": 13.7}, {"step": "cyclo[C(O)CCHCHCHCH]* → cyclo[C(O)CCCHCHCH]* + H*", "rev-vdW-DF2": [-0.07, 0.56, 8.8, 9.7, 10.3], "r²SCAN+rVV10": [-0.07, 0.61, 8.3, 9.2, 9.9], "optB88-vdW": [-0.1, 0.54, 9.0, 9.9, 10.4], "RPBE": [-0.15, 0.49, 9.6, 10.3, 10.8], "bonds_at_the_saddle": "C–H 1.48 Å", "log10_prefactor": 14.6}, {"step": "cyclo[C(O)CCCHCHCH]* → CCCHCHCHCO*", "rev-vdW-DF2": [-0.73, 0.74, 5.6, 7.0, 7.9], "r²SCAN+rVV10": [-0.91, 0.78, 5.2, 6.6, 7.6], "optB88-vdW": [-0.56, 0.74, 5.6, 6.9, 7.9], "RPBE": [-0.45, 0.7, 6.1, 7.3, 8.2], "bonds_at_the_saddle": "C–C 2.01 Å", "log10_prefactor": 13.4}, {"step": "CCCHCHCHCO* → CHCHCHCC* + CO*", "rev-vdW-DF2": [-0.94, 0.41, 9.7, 10.5, 11.1], "r²SCAN+rVV10": [-1.02, 0.42, 9.6, 10.4, 11.0], "optB88-vdW": [-1.04, 0.36, 10.2, 10.9, 11.4], "RPBE": [-1.36, 0.1, 13.0, 13.1, 13.1], "bonds_at_the_saddle": "C–C 1.72 Å", "log10_prefactor": 14.1}, {"step": "CCHCHCHC* + O* → CCHCHCHCO*", "rev-vdW-DF2": [0.07, 0.72, 5.4, 6.8, 7.7], "r²SCAN+rVV10": [0.24, 0.91, 3.5, 5.2, 6.4], "optB88-vdW": [0.09, 6.0, 7.3, 8.1], "RPBE": [-0.14, 0.57, 7.1, 8.1, 8.9], "bonds_at_the_saddle": "C–O 1.99 Å", "log10_prefactor": 13.1}, {"step": "CCHCHCHCO* → CHCHCHC* + CO*", "rev-vdW-DF2": [-1.02, 0.25, 10.4, 10.9, 11.2], "r²SCAN+rVV10": [-1.19, 0.16, 11.4, 11.7, 11.9], "optB88-vdW": [-1.02, 0.27, 10.2, 10.7, 11.1], "RPBE": [-1.16, 0.19, 11.0, 11.3, 11.6], "bonds_at_the_saddle": "C–C 1.71 Å", "log10_prefactor": 13.1}, {"step": "CHCHCHC* → CCHCHC* + H*", "rev-vdW-DF2": [-0.2, 0.56, 8.5, 9.4, 10.0], "r²SCAN+rVV10": [-0.32, 0.51, 9.0, 9.8, 10.4], "optB88-vdW": [-0.15, 0.61, 8.0, 8.9, 9.6], "RPBE": [-0.16, 0.59, 8.1, 9.1, 9.7], "bonds_at_the_saddle": "C–H 1.42 Å", "log10_prefactor": 14.3}, {"step": "CHCHCHCC* + O* → CCHCHCC* + OH*", "rev-vdW-DF2": [0.19, 0.51, 8.6, 9.3, 9.9], "r²SCAN+rVV10": [0.11, 0.53, 8.4, 9.2, 9.7], "optB88-vdW": [0.22, 0.58, 7.9, 8.7, 9.4], "RPBE": [0.2, 0.6, 7.7, 8.6, 9.2], "bonds_at_the_saddle": "C–H 1.39 Å, H–O 1.21 Å", "log10_prefactor": 13.8}, {"step": "CCHCHCC* + O* → CCCHCHCO*", "rev-vdW-DF2": [-0.25, 0.56, 7.0, 8.0, 8.7], "r²SCAN+rVV10": [-0.1, 5.8, 7.0, 7.9], "optB88-vdW": [-0.25, 0.59, 6.6, 7.7, 8.4], "RPBE": [-0.46, 0.61, 6.4, 7.5, 8.3], "bonds_at_the_saddle": "C–O 2.00 Å", "log10_prefactor": 12.9}, {"step": "CCCHCHCO* → CHCHCC* + CO*", "rev-vdW-DF2": [-0.86, 0.36, 9.7, 10.4, 10.8], "r²SCAN+rVV10": [-1.01, 0.3, 10.4, 10.9, 11.3], "optB88-vdW": [-0.87, 0.39, 9.4, 10.1, 10.6], "RPBE": [-0.96, 0.35, 9.9, 10.5, 10.9], "bonds_at_the_saddle": "C–C 1.73 Å", "log10_prefactor": 13.5}, {"step": "CCHCHC* + O* → CCHCHCO*", "rev-vdW-DF2": [-0.09, 1.01, 1.8, 3.6, 4.9], "r²SCAN+rVV10": [0.03, 1.08, 1.0, 3.0, 4.4], "optB88-vdW": [-0.21, 0.92, 2.7, 4.4, 5.6], "RPBE": [-0.31, 1.05, 1.4, 3.3, 4.7], "bonds_at_the_saddle": "C–O 2.13 Å", "log10_prefactor": 12.5}, {"step": "CCHCHCO* → CHCHC* + CO*", "rev-vdW-DF2": [-0.69, 0.79, 5.3, 6.8, 7.8], "r²SCAN+rVV10": [-0.83, 0.75, 5.7, 7.1, 8.0], "optB88-vdW": [-0.7, 0.82, 5.0, 6.5, 7.5], "RPBE": [-0.8, 0.77, 5.5, 6.9, 7.9], "bonds_at_the_saddle": "C–C 1.65 Å", "log10_prefactor": 13.7}, {"step": "CHCHCC* + O* → CCCHCHO*", "rev-vdW-DF2": [0.26, 1.13, 0.6, 2.7, 4.2], "r²SCAN+rVV10": [0.33, 1.21, -0.3, 2.0, 3.6], "optB88-vdW": [0.25, 1.09, 1.0, 3.0, 4.5], "RPBE": [0.21, 1.17, 0.1, 2.3, 3.9], "bonds_at_the_saddle": "C–O 2.23 Å", "log10_prefactor": 12.6}, {"step": "CCCHCHO* → CCCHCO* + H*", "rev-vdW-DF2": [-0.24, 0.59, 8.3, 9.3, 9.9], "r²SCAN+rVV10": [-0.3, 0.64, 7.8, 8.9, 9.6], "optB88-vdW": [-0.22, 0.59, 8.3, 9.3, 9.9], "RPBE": [-0.39, 0.39, 10.5, 11.0, 11.4], "bonds_at_the_saddle": "C–H 1.30 Å", "log10_prefactor": 14.4}, {"step": "CCCHCO* → CHCC* + CO*", "rev-vdW-DF2": [-0.34, 0.83, 5.3, 6.8, 7.8], "r²SCAN+rVV10": [-0.45, 0.85, 5.1, 6.6, 7.7], "optB88-vdW": [-0.39, 0.8, 5.6, 7.0, 8.0], "RPBE": [-0.43, 0.82, 5.4, 6.9, 7.9], "bonds_at_the_saddle": "C–C 2.09 Å", "log10_prefactor": 14.1}, {"step": "CHCHC* + O* → CHCHCO*", "rev-vdW-DF2": [-0.12, 0.76, 4.9, 6.2, 7.2], "r²SCAN+rVV10": [-0.05, 0.88, 3.6, 5.2, 6.3], "optB88-vdW": [-0.09, 0.78, 4.6, 6.0, 7.0], "RPBE": [-0.29, 0.82, 4.2, 5.7, 6.8], "bonds_at_the_saddle": "C–O 2.00 Å", "log10_prefactor": 12.9}, {"step": "CHCHCO* → C2H2* + CO*", "rev-vdW-DF2": [-1.49, 0.05, 12.3, 12.4, 12.5], "r²SCAN+rVV10": [-1.59, 0.04, 12.5, 12.6, 12.6], "optB88-vdW": [-1.53, 0.07, 12.2, 12.3, 12.3], "RPBE": [-1.63, 0.05, 12.3, 12.4, 12.5], "bonds_at_the_saddle": "C–C 1.70 Å", "log10_prefactor": 12.9}, {"step": "CHCC* + O* → CCCHO*", "rev-vdW-DF2": [-0.39, 0.49, 7.5, 8.3, 9.0], "r²SCAN+rVV10": [-0.4, 0.56, 6.7, 7.7, 8.4], "optB88-vdW": [-0.33, 0.5, 7.3, 8.2, 8.9], "RPBE": [-0.37, 0.53, 7.0, 8.0, 8.7], "bonds_at_the_saddle": "C–O 2.09 Å", "log10_prefactor": 12.6}, {"step": "CCCHO* → HCO* + C2*", "rev-vdW-DF2": [0.11, 0.86, 4.4, 5.9, 7.0], "r²SCAN+rVV10": [0.11, 0.95, 3.4, 5.1, 6.4], "optB88-vdW": [0.06, 0.8, 5.1, 6.5, 7.5], "RPBE": [0.12, 0.76, 5.4, 6.8, 7.8], "bonds_at_the_saddle": "C–C 2.14 Å", "log10_prefactor": 13.5}, {"step": "C2H2* + O* → CHCHO*", "rev-vdW-DF2": [0.42, 1.32, -1.3, 1.1, 2.9], "r²SCAN+rVV10": [0.38, 1.36, -1.8, 0.8, 2.6], "optB88-vdW": [0.41, 1.33, -1.4, 1.1, 2.8], "RPBE": [0.44, 1.35, -1.7, 0.8, 2.6], "bonds_at_the_saddle": "C–O 1.91 Å", "log10_prefactor": 12.7}, {"step": "CHCHO* → HCO* + CH*", "rev-vdW-DF2": [-0.62, 1.0, 3.1, 4.8, 6.1], "r²SCAN+rVV10": [1.11, 1.9, 3.9, 5.3], "optB88-vdW": [-0.52, 1.01, 3.0, 4.8, 6.1], "RPBE": [-0.6, 0.88, 4.4, 5.9, 7.0], "bonds_at_the_saddle": "C–C 1.88 Å", "log10_prefactor": 13.7}, {"step": "HCO* → CO* + H*", "times": "3", "rev-vdW-DF2": [-0.87, 0.71, 7.1, 8.4, 9.3], "r²SCAN+rVV10": [-0.95, 0.84, 5.7, 7.2, 8.3], "optB88-vdW": [-0.91, 0.65, 7.7, 8.9, 9.7], "RPBE": [-1.19, 0.41, 10.3, 11.0, 11.5], "bonds_at_the_saddle": "C–H 1.17 Å", "log10_prefactor": 14.6}, {"step": "C2* + O* → CCO*", "rev-vdW-DF2": [-0.97, 1.53, -3.1, -0.3, 1.7], "r²SCAN+rVV10": [-0.92, 1.62, -4.1, -1.1, 1.0], "optB88-vdW": [-0.93, 1.59, -3.7, -0.8, 1.3], "RPBE": [-1.27, 1.52, -3.0, -0.2, 1.8], "bonds_at_the_saddle": "C–O 1.86 Å", "log10_prefactor": 13.2}, {"step": "CCO* → CO* + C*", "rev-vdW-DF2": [-0.96, 0.61, 6.7, 7.8, 8.5], "r²SCAN+rVV10": [-1.12, 0.61, 6.7, 7.8, 8.5], "optB88-vdW": [-0.95, 0.65, 6.3, 7.4, 8.2], "RPBE": [-1.0, 0.6, 6.8, 7.8, 8.5], "bonds_at_the_saddle": "C–C 1.79 Å", "log10_prefactor": 13.1}, {"step": "CH* + O* → HCO*", "rev-vdW-DF2": [0.26, 0.91, 2.9, 4.6, 5.8], "r²SCAN+rVV10": [0.32, 1.0, 1.9, 3.8, 5.1], "optB88-vdW": [0.23, 0.84, 3.7, 5.2, 6.3], "RPBE": [0.28, 0.93, 2.7, 4.4, 5.7], "bonds_at_the_saddle": "C–O 1.99 Å", "log10_prefactor": 12.6}, {"step": "2 OH* → H2O* + O*", "times": "5", "values": "as above"}, {"step": "H2O* → H2O(g)", "times": "5", "values": "as above"}, {"step": "C* + O* → CO*", "rev-vdW-DF2": [-0.7, 1.42, -2.4, 0.2, 2.1], "r²SCAN+rVV10": [-0.64, 1.54, -3.7, -0.9, 1.2], "optB88-vdW": [-0.81, 1.34, -1.6, 0.9, 2.7], "RPBE": [-1.04, 1.44, -2.6, 0.1, 2.0], "bonds_at_the_saddle": "C–O 2.00 Å", "log10_prefactor": 12.7}, {"step": "CO* + O* → CO2*", "times": "12", "values": "as above"}, {"step": "CO2* → CO2(g)", "times": "12", "values": "as above"}, {"step": "H* + O* → OH*", "times": "9", "values": "as above"}]}]}, "competing_reactions": {"fastest_steps_of_each_reactant_and_ligand": {"Ir(EtCp)(chd)*": [{"step": "Ir(EtCp)(chd)* → Ir(chd)* + (EtCp)*", "values": "as above"}, {"step": "Ir(EtCp)(chd)* + H* → Ir(chd)* + EtCpH*", "note": "Its top isn't a converged saddle, but is held where a learned potential's was.", "rev-vdW-DF2": [-3.43, 0.13, 11.3, 11.4, 11.4], "r²SCAN+rVV10": [-3.65, 0.02, 12.4, 12.3, 12.2], "optB88-vdW": [-3.37, 0.25, 10.0, 10.3, 10.5], "RPBE": [-2.7, 0.52, 7.2, 7.9, 8.5], "log10_prefactor": 12.5}, {"step": "Ir(EtCp)(chd)* + O* → Ir(chd)* + cyclo[C(CH2CH3)(O)CHCHCHCH]*", "note": "Its top is the highest of several saddles.", "rev-vdW-DF2": [-3.45, 0.35, 9.1, 9.6, 10.0], "r²SCAN+rVV10": [-3.81, 0.28, 9.9, 10.3, 10.6], "optB88-vdW": [-3.34, 0.45, 8.1, 8.8, 9.3], "RPBE": [-2.74, 5.8, 6.9, 7.7], "bonds_at_the_saddle": "Ir–C 2.20 Å, C–O 4.00 Å", "log10_prefactor": 12.7}, {"step": "Ir(EtCp)(chd)* → Ir(EtCp)(chd)(g)", "rev-vdW-DF2": [1.62, 1.62, 0.9, 3.8, 5.8], "r²SCAN+rVV10": [1.98, 1.98, -2.9, 0.7, 3.2], "optB88-vdW": [1.7, 1.7, 0.1, 3.1, 5.2], "RPBE": [-0.07, 0.0, 13.0, 13.1, 13.1], "log10_prefactor": 18.1}], "O2*": [{"step": "O2* → 2 O*", "rev-vdW-DF2": [-2.23, 0.08, 12.4, 12.5, 12.6], "r²SCAN+rVV10": [-2.42, 0.14, 11.7, 11.9, 12.1], "optB88-vdW": [-2.26, 0.06, 12.6, 12.7, 12.8], "RPBE": [-2.06, 0.08, 12.3, 12.5, 12.6], "bonds_at_the_saddle": "O–O 1.61 Å", "log10_prefactor": 13.2}, {"step": "O2* → O2(g)", "rev-vdW-DF2": [2.0, 2.0, -4.0, -0.4, 2.1], "r²SCAN+rVV10": [1.94, 1.94, -3.5, 0.0, 2.5], "optB88-vdW": [2.02, 2.02, -4.3, -0.6, 1.9], "RPBE": [1.32, 1.32, 3.2, 5.5, 7.1], "log10_prefactor": 17.1}], "(EtCp)*": [{"step": "(EtCp)* → cyclo[C(CH2CH2)CHCHCHCH]* + H*", "values": "as above"}, {"step": "(EtCp)* + O* → cyclo[C(CH2CH2)CHCHCHCH]* + OH*", "rev-vdW-DF2": [-0.51, 0.9, 3.7, 5.1, 6.1], "r²SCAN+rVV10": [-0.65, 0.86, 4.1, 5.4, 6.3], "optB88-vdW": [-0.43, 1.01, 2.5, 4.1, 5.2], "RPBE": [1.31, -0.6, 1.5, 3.0], "bonds_at_the_saddle": "C–H 1.37 Å, H–O 1.34 Å", "log10_prefactor": 13.0}], "chd*": [{"step": "chd* → cyclo[CH2CHCHCHCHCH]* + H*", "rev-vdW-DF2": [-0.93, 0.12, 12.5, 12.6, 12.6], "r²SCAN+rVV10": [-1.1, 0.04, 13.0, 13.1, 13.1], "optB88-vdW": [-0.86, 0.19, 11.8, 12.0, 12.1], "RPBE": [-0.76, 0.24, 11.3, 11.6, 11.8], "bonds_at_the_saddle": "C–H 1.39 Å", "log10_prefactor": 13.7}, {"step": "chd* → chd(g)", "rev-vdW-DF2": [2.98, 2.98, -13.1, -7.6, -3.8], "r²SCAN+rVV10": [3.4, 3.4, -17.4, -11.2, -6.8], "optB88-vdW": [2.84, 2.84, -11.6, -6.3, -2.7], "RPBE": [1.36, 1.36, 4.2, 6.7, 8.4], "log10_prefactor": 18.7}]}, "the_precursor_alone": {"about": "One dose and purge of the precursor on the clean face at 400 °C, in rev-vdW-DF2's simulation.", "gases_given_off_less_taken_up_per_nm2": {"H2(g)": 7.9, "Ir(EtCp)(chd)(g)": -1.4, "C6H6(g)": 0.34}, "left_on_each_nm2": {"CCCHCHCC*": 2.2, "CHCCHCHC*": 0.52, "C*": 0.23, "CCHCHC*": 0.057}, "one_of_its_routes": "Ir(EtCp)(chd)(g) → Ir(s) + C6H6(g) + 1/3 CCCHCHCC* + CHCCHCHC* + 11/3 H2(g)", "steps": [{"step": "Ir(EtCp)(chd)(g) → Ir(EtCp)(chd)*", "values": "as above"}, {"step": "Ir(EtCp)(chd)* → Ir(chd)* + (EtCp)*", "values": "as above"}, {"step": "Ir(chd)* → Ir(cyclo[CH2CHCHCHCHCH])* + H*", "values": "as above"}, {"step": "(EtCp)* → cyclo[C(CH2CH2)CHCHCHCH]* + H*", "values": "as above"}, {"step": "cyclo[C(CH2CH2)CHCHCHCH]* → cyclo[C(CH2CH)CHCHCHCH]* + H*", "values": "as above"}, {"step": "Ir(cyclo[CH2CHCHCHCHCH])* → Ir* + cyclo[CH2CHCHCHCHCH]*", "values": "as above"}, {"step": "cyclo[C(CH2CH)CHCHCHCH]* → cyclo[C(CH2C)CHCHCHCH]* + H*", "rev-vdW-DF2": [-0.14, 7.3, 8.3, 9.1], "r²SCAN+rVV10": [-0.25, 0.63, 7.6, 8.6, 9.3], "optB88-vdW": [-0.1, 0.72, 6.7, 7.8, 8.7], "RPBE": [-0.1, 0.71, 6.8, 7.9, 8.7], "bonds_at_the_saddle": "C–H 1.41 Å", "log10_prefactor": 14.1}, {"step": "cyclo[C(CH2C)CHCHCHCH]* → CHCHCHCHCCH2C*", "rev-vdW-DF2": [0.38, 1.09, 1.7, 3.7, 5.1], "r²SCAN+rVV10": [0.2, 1.07, 1.9, 3.9, 5.2], "optB88-vdW": [0.49, 1.14, 1.2, 3.2, 4.7], "RPBE": [0.51, 1.13, 1.3, 3.3, 4.7], "bonds_at_the_saddle": "C–C 1.97 Å", "log10_prefactor": 13.3}, {"step": "cyclo[CH2CHCHCHCHCH]* → C6H6* + H*", "values": "as above"}, {"step": "CHCHCHCHCCH2C* → CHCCHCHCCH2C* + H*", "rev-vdW-DF2": [0.13, 11.7, 11.9, 12.1], "r²SCAN+rVV10": [-0.7, 11.3, 11.6, 11.7], "optB88-vdW": [-0.69, 0.12, 11.7, 11.9, 12.1], "RPBE": [-0.7, 0.09, 12.1, 12.2, 12.3], "bonds_at_the_saddle": "C–H 1.35 Å", "log10_prefactor": 13.0}, {"step": "CHCCHCHCCH2C* → CHCCHCHC* + CH2C*", "rev-vdW-DF2": [0.19, 1.16, 2.2, 4.3, 5.7], "r²SCAN+rVV10": [0.15, 1.24, 1.4, 3.6, 5.2], "optB88-vdW": [0.26, 1.11, 2.8, 4.7, 6.1], "RPBE": [0.14, 1.1, 2.9, 4.8, 6.2], "bonds_at_the_saddle": "C–C 2.50 Å", "log10_prefactor": 14.5}, {"step": "C6H6* → C6H6(g)", "rev-vdW-DF2": [3.11, 3.11, -15.5, -9.8, -5.8], "r²SCAN+rVV10": [3.58, 3.58, -20.5, -13.9, -9.3], "optB88-vdW": [2.9, 2.9, -13.3, -8.0, -4.3], "RPBE": [1.42, 1.42, 2.5, 5.0, 6.8], "log10_prefactor": 17.5}, {"step": "CH2C* → CHC* + H*", "rev-vdW-DF2": [-0.34, 0.41, 9.7, 10.2, 10.6], "r²SCAN+rVV10": [-0.43, 0.37, 10.1, 10.6, 10.9], "optB88-vdW": [-0.3, 0.44, 9.3, 9.9, 10.4], "RPBE": [-0.23, 0.5, 8.7, 9.5, 10.0], "bonds_at_the_saddle": "C–H 1.44 Å", "log10_prefactor": 13.8}, {"step": "CHC* → CH* + C*", "times": "1/3", "rev-vdW-DF2": [-0.58, 1.35, -0.8, 1.6, 3.3], "r²SCAN+rVV10": [-0.71, 1.35, -0.9, 1.6, 3.3], "optB88-vdW": [-0.47, 1.4, -1.4, 1.1, 2.9], "RPBE": [-0.56, 1.35, -0.8, 1.6, 3.3], "bonds_at_the_saddle": "C–C 1.95 Å", "log10_prefactor": 13.5}, {"step": "2 CHC* → CCHCHC*", "times": "1/3", "rev-vdW-DF2": [0.29, 1.6, -4.2, -1.2, 0.9], "r²SCAN+rVV10": [0.35, 1.71, -5.4, -2.2, 0.0], "optB88-vdW": [0.3, 1.59, -4.2, -1.2, 0.9], "RPBE": [0.27, 1.64, -4.6, -1.6, 0.6], "bonds_at_the_saddle": "C–C 2.00 Å", "log10_prefactor": 12.8}, {"step": "CH* → C* + H*", "times": "1/3", "rev-vdW-DF2": [0.09, 1.03, 3.5, 5.2, 6.5], "r²SCAN+rVV10": [0.01, 1.06, 3.3, 5.0, 6.3], "optB88-vdW": [0.13, 1.09, 2.9, 4.8, 6.1], "RPBE": [0.14, 1.08, 3.0, 4.8, 6.1], "bonds_at_the_saddle": "C–H 1.46 Å", "log10_prefactor": 14.3}, {"step": "CCHCHC* + C* → CCHCHCC*", "times": "1/3", "rev-vdW-DF2": [0.43, 1.81, -6.1, -2.7, -0.4], "r²SCAN+rVV10": [0.5, 2.0, -8.0, -4.4, -1.7], "optB88-vdW": [0.3, 1.79, -5.9, -2.6, -0.2], "RPBE": [0.45, 1.8, -5.9, -2.6, -0.3], "bonds_at_the_saddle": "C–C 1.87 Å", "log10_prefactor": 13.2}, {"step": "CCHCHCC* + C* → CCCHCHCC*", "times": "1/3", "rev-vdW-DF2": [0.0, 1.39, -1.9, 0.7, 2.5], "r²SCAN+rVV10": [0.08, 1.5, -3.1, -0.3, 1.7], "optB88-vdW": [0.0, 1.34, -1.3, 1.2, 2.9], "RPBE": [0.02, 1.42, -2.1, 0.5, 2.3], "bonds_at_the_saddle": "C–C 2.22 Å", "log10_prefactor": 12.9}, {"step": "2 H* → H2*, with no saddle by assumption", "times": "11/3", "note": "Many starts of H2* fell apart as they relaxed on the learned potential PET-MAD, so the simulation lets it split and rejoin with no saddle, beside any path that has one. DFT didn't test that.", "reaction_energy_eV": {"rev-vdW-DF2": 1.24, "r²SCAN+rVV10": 1.51, "optB88-vdW": 1.13, "RPBE": 1.04}}, {"step": "H2* → H2(g)", "times": "11/3", "rev-vdW-DF2": [0.05, 0.05, 11.7, 11.6, 11.6], "r²SCAN+rVV10": [0.07, 0.07, 11.5, 11.5, 11.4], "optB88-vdW": [0.06, 0.06, 11.5, 11.5, 11.5], "RPBE": [-0.03, 0.0, 12.6, 12.3, 12.2], "log10_prefactor": 12.1}, {"step": "Ir* → Ir(s)", "values": "as above"}]}, "by_thermodynamics": {"about": "Each reactant's most favourable overall reaction by itself or with the film, whatever its rate, among the calculated solids and this network's gases, by rev-vdW-DF2's free energy at 300 °C.", "Ir(EtCp)(chd)": {"reaction": "Ir(EtCp)(chd)(g) → Ir(s) + 35/4 C(s) + 17/4 CH4(g)", "electronic energy, and free energy at 200, 300 and 400 °C with each gas at 1 bar, in eV": {"rev-vdW-DF2": [-5.58, -7.75, -8.15, -8.54], "r²SCAN+rVV10": [-5.75, -7.93, -8.33, -8.71], "optB88-vdW": [-5.77, -7.94, -8.34, -8.73], "RPBE": [-4.66, -6.84, -7.24, -7.62]}, "agreement": "The functionals agree on the sign at 300 °C, where they differ by up to 1.10 eV, or 14% of its mean size."}, "O2": {"reaction": "Ir(s) + O2(g) → IrO2(s)", "electronic energy, and free energy at 200, 300 and 400 °C with each gas at 1 bar, in eV": {"rev-vdW-DF2": [-2.81, -1.81, -1.61, -1.41], "r²SCAN+rVV10": [-2.98, -1.98, -1.78, -1.58], "optB88-vdW": [-3.06, -2.06, -1.87, -1.67], "RPBE": [-1.8, -0.8, -0.61, -0.41]}, "agreement": "The functionals agree on the sign at 300 °C, where they differ by up to 1.26 eV, or 86% of its mean size."}}, "decomposition_in_the_gas": {"method": "Single points in Gaussian bases in our DFT code, on PBE0-D3(BJ) structures, for the single steps that a search with the learned potential OrbMol-v2 found likeliest. Saddles have transition-state theory's rates, and bonds that break without one a ceiling, from rejoining at every collision. The rates are for 10 Pa of the vapour in 100 Pa of N2, and are forward ones alone, so less is lost where the products rejoin. Surfaces, chains and routes of several steps aren't counted, and can be far faster. Against 5 measured rates of silanes' and aluminium alkyls' eliminations at high pressure, the rates were off by a mean factor of 18.1 in ωB97M-V, 19.8 in PBE0-D3(BJ) and 86.0 in r²SCAN-D4. As free-energy barriers, in ωB97M-V, 8 differences between them of over 0.2 eV (0.68 on average) were 29% off, and 100% had the right sign. So ωB97M-V missed our pass mark (tenfold, with differences under 50% off and 85% right in sign). No transition metal's rate was checked, nor the slowing at low pressure. These rates aren't in the simulation.", "Ir(EtCp)(chd)": {"fastest_at_400_°C": "Ir(EtCp)(chd) → Ir(cyclo[C(CH2)CHCHCHCH])(chd) + CH3", "doubts": ["A cyclic diene can pass its hydrogens to the metal and on to another ligand, or lose them as H2, in several steps, which the total lacks."], "log10 of a ceiling on the calculated channels' forward rate per second at 200, 300 and 400 °C": {"ωB97M-V": [-18.8, -12.1, -7.4], "PBE0-D3(BJ)": [-17.1, -10.7, -6.2], "r²SCAN-D4": [-13.6, -7.8, -3.8], "ωB97M(2)": [-19.1, -12.3, -7.6], "CCSD(T)": [-18.1, -11.6, -7.0]}}, "O2": {"fastest_at_400_°C": "O2 → 2 O", "log10 of a ceiling on the calculated channels' forward rate per second at 200, 300 and 400 °C": {"ωB97M-V": [-48.3, -38.7, -32.0], "PBE0-D3(BJ)": [-49.1, -39.4, -32.5], "r²SCAN-D4": [-51.4, -41.2, -34.1], "ωB97M(2)": [-47.9, -38.4, -31.7], "CCSD(T)": [-45.8, -36.6, -30.2]}}}}, "simulated_growth": {"about": "Simulated every 25 °C. Growth is the metal's atoms a nm² in the last cycle, and counts from 0.15. It's unlimited, as in chemical vapour deposition, if it's over 30 or if a dose of the precursor by itself still deposits over a quarter as much after 200 to 1,900 s of it, on the shared steps, which lack any traps or routes that this cycle's add. That deposit may then still be changing, by tenfold or more. What one reactant deposits otherwise is named at about that share, and etching is a net loss of the metal. Such rates assume an endless supply of gas. Self-limited growth needn't be saturated, since the cycle may clear the residues that stop a reactant by itself. A window is where growth is self-limited, the metal's share of the deposit is within 9 at.% of the film's, the precursor doesn't go on depositing with its residues, and no foreign solid is named. One is named only if it's favoured at the end of every dose (in unlimited growth, of the precursor's), among the elements and the incomplete set of compounds, nearly all binary, that were calculated. The face also has to hold over one atom a nm² of each of its foreign elements, even if only in whole ligands, so a solid may be favoured within a window too. Of several, the one that gains most for each of its atoms is named, though another may be more stable. Where the cycles swing, and no solid passes that test in all of them, one that passes it in over half of them is named. All four functionals put every checked deposition from a halide, a carbonyl or RuO4 too far uphill, by about half of its enthalpy's mean size, so a lack of growth, or etching, may be false even where they agree.", "doubt": "The precursor's carbon has no sink in the model's main runs, so any that stays shuts the face, and limits the growth by assumption. A lack of deposition by the precursor alone, or a window's upper end, is therefore no sign that it's stable. In the other limit, if its carbon can also become graphite with no barrier, which may be too easy, the precursor alone first goes on depositing at 300 °C in rev-vdW-DF2. Only bare C atoms and chains become graphite, so any other fragments can jam the face, and delay that by over 100 K. IrO2 or IrO3 leaves as fast as its vapour pressure in the model allows at 325 to 650 °C in rev-vdW-DF2; 500 to 650 °C in r²SCAN+rVV10; 350 to 650 °C in optB88-vdW. That rate is an upper bound, and the pressure can be several powers of ten off, so any etching, onset or end of growth there is unsure. Up to 400 °C the film is etched as IrO3 in only some functionals (400 °C in rev-vdW-DF2; 400 °C in optB88-vdW; 50 to 400 °C in RPBE), so that may be their error. At 50 °C that gas's vapour pressure is about 1e-21 Pa in rev-vdW-DF2, 1e-30 Pa in r²SCAN+rVV10, 1e-22 Pa in optB88-vdW and 1e2 Pa in RPBE. Whether rev-vdW-DF2 has a window rests on which adsorbates are assumed to crowd each other.", "rev-vdW-DF2": {"outcomes": {"50 °C": "no growth of Ir, with solid IrO2 favoured", "75 °C": "self-limited growth, with solid IrO2 favoured", "100 to 350 °C": "self-limited growth", "375 °C": "no growth of Ir", "400 to 650 °C": "etching"}, "°C": [100, 150, 200, 250, 300, 350, 400], "Ir in a cycle": [0.35, 2.3, 2.6, 2.1, 1.9, 1.4, -5.1], "Ir from the precursor alone, with no sink for its carbon": [0, 0, 0, 0, 0, 0, 0], "Ir from the precursor alone, if its residues can form solids, and its carbon graphite, with no barrier": [0, 0, 0, 0, 0.44, 5.4, 28], "earlier_cycles_that_did_grow_where_the_last_doesn't,_if_ten_or_more": {"50 °C": 54}, "C left in broken ligands by its first dose": [19, 18, 18, 17, 17, 17, 16], "at_50_°C_where_the_cycles_give_no_growth": {"left_on_each_nm2": {"O*": 13, "cyclo[CCCHCH(O)CHCH]*": 2.5, "CHCHO*": 0.48, "CCHCHCO*": 0.15}, "most_limiting_step": "cyclo[CCCHCH(O)CHCH]* → cyclo[CCCHCCH(O)CH]* + H*, in the dose and purge of O2. Its barrier on the bare face is 1.40 eV. Made ten times faster both ways, it raises the growth a few cycles later from 0.00032 to 0.00066, the most of 41 tried that pile up no residue. Over the last 20 of 200 more cycles the mean growth is 0.00075 with that haste, and 0.00024 without."}}, "r²SCAN+rVV10": {"outcomes": {"50 to 150 °C": "no growth of Ir, with solid IrO2 favoured", "175 to 550 °C": "self-limited growth", "575 to 650 °C": "etching"}, "°C": [100, 150, 200, 250, 300, 350, 400], "Ir in a cycle": [0, 0, 3.7, 3.5, 3.1, 2.7, 2.3], "Ir from the precursor alone, with no sink for its carbon": [0, 0, 0, 0, 0, 0, 0], "Ir from the precursor alone, if its residues can form solids, and its carbon graphite, with no barrier": [0, 0, 0, 0, 0, 0.49, 9.8], "earlier_cycles_that_did_grow_where_the_last_doesn't,_if_ten_or_more": {"100 °C": 10}, "where_the_layer_swings_from_cycle_to_cycle_so_that_the_last_ones'_mean_is_given": "50 °C", "C left in broken ligands by its first dose": [24, 24, 24, 22, 18, 18, 18], "at_150_°C_where_the_cycles_give_no_growth": {"left_on_each_nm2": {"O*": 13, "CCH2CCHCHCC*": 3.4}, "most_limiting_step": "CCH2CCHCHCC* → CCHCHCC* + CH2C*, in the dose and purge of O2. Its barrier on the bare face is 1.24 eV. Made ten times faster both ways, it raises the growth a few cycles later from 6.8e-06 to 1.2e-05, the most of 34 tried that pile up no residue. Over the last 20 of 200 more cycles the mean growth is 9.1e-05 with that haste, and 1e-05 without."}}, "optB88-vdW": {"outcomes": {"50 to 100 °C": "no growth of Ir, with solid IrO2 favoured", "125 °C": "self-limited growth, with solid IrO2 favoured", "150 to 375 °C": "self-limited growth", "400 to 650 °C": "etching"}, "°C": [100, 150, 200, 250, 300, 350, 400], "Ir in a cycle": [0.059, 2.5, 2.7, 2.9, 2.7, 2.2, -0.26], "Ir from the precursor alone, with no sink for its carbon": [0, 0, 0, 0, 0, 0, 0], "Ir from the precursor alone, if its residues can form solids, and its carbon graphite, with no barrier": [0, 0, 0, 0, 1.2, 6.7, 44], "earlier_cycles_that_did_grow_where_the_last_doesn't,_if_ten_or_more": {"100 °C": 11}, "C left in broken ligands by its first dose": [18, 18, 17, 17, 17, 17, 16], "at_100_°C_where_the_cycles_give_no_growth": {"left_on_each_nm2": {"O*": 13, "cyclo[CCCHCH(O)CHCH]*": 2.9}}}, "RPBE": {"outcomes": {"50 to 650 °C": "etching"}, "°C": [100, 150, 200, 250, 300, 350, 400], "Ir in a cycle": [-20000, -13000000, -12000000, -10000000, -8800000, -7600000, -6500000], "Ir from the precursor alone, with no sink for its carbon": [0, 0, 0, 0, 0, 0, 0], "Ir from the precursor alone, if its residues can form solids, and its carbon graphite, with no barrier": [0, 0, 0, 0, 0, 0, 0], "C left in broken ligands by its first dose": [0, 0, 0, 0, 0, 0, 0]}, "rev-vdW-DF2, if every adsorbate crowds every other": {"50 to 100 °C": "no growth of Ir, with solid IrO2 favoured", "125 to 150 °C": "no growth of Ir, with solid C favoured", "175 to 350 °C": "self-limited growth, with solid C favoured", "375 to 400 °C": "etching, with solid C favoured", "425 to 650 °C": "etching"}}, "one_simulated_cycle": {"about": "Cycle 5 of rev-vdW-DF2's simulation at 225 °C, on each nm². Only the largest amounts are given.", "doses": [{"dose": "Ir(EtCp)(chd)", "gases_given_off_less_taken_up": {"H2O(g)": 5.9, "CO2(g)": 3.6, "H2(g)": 3.4, "Ir(EtCp)(chd)(g)": -2.4, "C6H6(g)": 1.7, "CO(g)": 0.18}, "left_after_its_purge": {"CCHCHC*": 0.92, "cyclo[C(CH2)CHCHCHCH]*": 0.74, "cyclo[CCCHCHCHCH]*": 0.69, "CHCCHCHC*": 0.38, "CCHCHCC*": 0.33, "CHCHCCH*": 0.11}}, {"dose": "O2", "gases_given_off_less_taken_up": {"O2(g)": -26, "CO2(g)": 17, "H2O(g)": 5.7}, "left_after_its_purge": {"O*": 13}}]}, "simulated_window_up_to_400_°C": {"rev-vdW-DF2": "100 to 350 °C", "r²SCAN+rVV10": "175 to 400 °C", "optB88-vdW": "150 to 375 °C", "RPBE": "none", "agreement": "The functionals disagree on whether there is one.", "rev-vdW-DF2, if every adsorbate crowds every other": "none", "rev-vdW-DF2, if the steps whose tops weren't found have no barrier": "100 to 350 °C", "what the precursor's own deposition leaves of each window if its carbon can also become graphite with no barrier": {"rev-vdW-DF2": "100 to 300 °C", "r²SCAN+rVV10": "175 to 350 °C", "optB88-vdW": "150 to 275 °C"}, "caveat": "Within rev-vdW-DF2's window, a long dose of the precursor by itself favours solid C. It might go on decomposing on that solid, which the model can't show, so a real window may end far lower.", "solids_within_a_cycle": "At 225 °C rev-vdW-DF2 favours solid C after Ir(EtCp)(chd), by 0.38 eV an atom; and IrO2 after O2, by 0.49 eV an atom. The model keeps such atoms on top, for another dose to remove, so a real film may be less pure, or that solid.", "self-limited growth, without the window's other conditions": {"rev-vdW-DF2": "75 to 350 °C", "r²SCAN+rVV10": "175 to 400 °C", "optB88-vdW": "125 to 375 °C", "RPBE": "none"}}}